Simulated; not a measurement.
{"formula": "BiTiNbO6", "space_group": "P1", "property": "surface energy and band edges", "of": {"face": "(0 0 1)", "terminations": ["half a plane of Bi, with O at 0.56 Å beneath it as cut", "half a plane of Bi, with O at 0.35 Å beneath it as cut"]}, "method": {"name": "r²SCAN on a slab", "program": "dft"}, "notes": ["The cut leaves half of one plane on each side, and a face that ends in a whole plane can have very different values.", "The cut breaks 8.3 Bi–O (2.26 to 2.59 Å), 2.8 Nb–O (1.95 Å) and 2.8 Ti–O (2.03 Å) bonds per nm², besides 1.4 Bi–O (2.79 Å) contacts, for the two new faces together.", "The slab's two sides differ, so its energy and stress are their means, and any pair of numbers is in the order of the terminations.", "The slab is bare and stoichiometric. A learned potential (PET-OMat) chose its cut.", "The values leave out spin–orbit coupling.", "The remaining notes are on the crystal's structure and ground state.", "With spin–orbit coupling a gap in r²SCAN is usually too narrow, so it needn't be nearer the real one than the gap without."], "caution": "Some of these results are doubtful; see the notes after them.", "structure": {"cell": {"a": 5.286, "b": 6.944, "c": 7.569, "alpha": 67.96, "beta": 69.97, "gamma": 81.75}, "sites": [["Bi", "1a", 0, 0, 0], ["Bi", "1a", 0.4645, 0.9902, 0.5027], ["Ti", "1a", 0.0103, 0.3565, 0.2367], ["Ti", "1a", 0.5243, 0.3655, 0.7208], ["Nb", "1a", 0.4336, 0.5996, 0.2819], ["Nb", "1a", 0.9295, 0.5887, 0.7968], ["O", "1a", 0.0111, 0.849, 0.7804], ["O", "1a", 0.1565, 0.6586, 0.1667], ["O", "1a", 0.1975, 0.3765, 0.9472], ["O", "1a", 0.2458, 0.5778, 0.5661], ["O", "1a", 0.2853, 0.2934, 0.3489], ["O", "1a", 0.4188, 0.1124, 0.739], ["O", "1a", 0.5664, 0.8641, 0.188], ["O", "1a", 0.6477, 0.6586, 0.6898], ["O", "1a", 0.7082, 0.4281, 0.4384], ["O", "1a", 0.7355, 0.5167, 0.0835], ["O", "1a", 0.7966, 0.2865, 0.8293], ["O", "1a", 0.8782, 0.0978, 0.3176]], "relaxed_in": "r²SCAN", "starting_structure": "a calculated one from the Materials Project", "slab": {"atoms": 108, "thickness_A": 20.0, "surface_cell": {"a": 6.94, "b": 10.57, "gamma": 98.2}}}, "values": {"mean_surface_energy_J_per_m2": null, "ionisation_energy_eV": null, "electron_affinity_eV": null}, "ground_state": {"method": "r²SCAN", "program": "dft", "energy_above_hull_meV_per_atom": 10, "magnetic_order": "none"}, "notes_on_the_results": {"notes": ["As cut, the slab has an electric field inside, from a polar cut or from charge that passes between its sides, and it wasn't relaxed. Another termination of this face needn't have one. Such a field tilts a slab's levels, and makes its energy depend on its thickness. So its figures are unreliable, and none is given as a value.", "The remaining notes are on the crystal's structure and ground state.", "Without spin–orbit coupling, a wide gap in r²SCAN of an oxide of Bi is typically within about 10% of the measured edge of absorption."], "on_the_method": {"known_error": "None applies, since it gives no value."}}, "run_times": {"this_property": ["The learned potential PET-OMat, first guess at the structure, which DFT may not use (18 atoms): 18 s on 4 vCPUs (AMD EPYC).", "The learned potential PET-OMat, screening and relaxations of candidate slabs, 5 runs (at most 128 atoms): from 2.6 min (1 face) to 12 min (16 faces) on 16 vCPUs (AMD EPYC), summing to 26 min.", "r²SCAN single point, 17 runs: from 10 s (36 atoms, 24 k-points) to 7.7 min (108 atoms, 48 k-points, cell with vacuum) on 16 vCPUs (AMD EPYC), summing to 26 min.", "r²SCAN single point, 3 runs (18 atoms): from 27 s (54 k-points) to 28 s (60 k-points) on 4 vCPUs (AMD EPYC), summing to 82 s.", "r²SCAN relaxation in a fixed cell, 2 runs (6 k-points, cell with vacuum): 54 s (72 atoms, 7 steps) and 2.3 min (108 atoms, 11 steps) on 16 vCPUs (AMD EPYC).", "r²SCAN single point with band energies (108 atoms, 6 k-points, bands at 17 k-points, cell with vacuum): 2.3 min on 16 vCPUs (AMD EPYC).", "r²SCAN single point with band energies, 2 runs (18 atoms, bands at 1 k-point): 22 s (36 k-points) and 25 s (45 k-points) on 4 vCPUs (AMD EPYC).", "HSE06 single point with band energies (18 atoms, 45 k-points, bands at 7 k-points): 37 s on 16 vCPUs (AMD EPYC).", "HSE06 single point (72 atoms, 4 k-points, cell with vacuum): 2.3 min on 16 vCPUs (AMD EPYC).", "Together these used 16 vCPU-hours.", "These runs were for 8 cuts of its faces together."]}}